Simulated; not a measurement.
{"formula": "MgMnTi(PO4)3", "space_group": "Cc", "property": "refractive index and optical absorption", "method": {"name": "r²SCAN+U by independent particles, moved to HSE06's gap, without excitons, local fields, phonons or spin–orbit coupling", "program": "dft", "known_error": "We have no test on magnets, and in our tests on 54 other crystals with direct gaps over 1.2 eV, it missed the refractive index measured below the gap by 3% on average."}, "notes": ["The onsets share the error of HSE06's gap. In our tests on 44 magnetic insulators of 3d metals, HSE06 missed the measured gap, mostly an edge of absorption, by 0.7 eV on average, and was usually too wide.", "Coordinates of k are in the reciprocal axes of the conventional cell.", "The remaining notes are on the crystal's structure and ground state.", "In our tests on oxides, the gap in r²SCAN with a U missed measured ones by 0.5 eV on average, and was about as often too wide as too narrow.", "r²SCAN+U can choose the wrong magnetic order, or give one to a crystal that really has none.", "With a U, an order of the d orbitals can distort a crystal far more than it really does."], "caution": "Some of these results are doubtful; see the notes after them.", "values": {"refractive_index_at_long_wavelengths": 1.79, "electronic_permittivity": 3.19, "refractive_index_at_589_nm": 1.84, "refractive_index_at_589_nm_by_polarisation": {"nearly perpendicular to the ab plane": 1.81, "at 9° from a": 1.85, "along b": 1.86}, "birefringence_at_long_wavelengths": 0.036, "birefringence_at_589_nm": 0.043, "abbe_number": 15, "onset_of_direct_absorption_at_1_per_μm_eV": 2.87, "onset_above_band_gap_eV": 0.07, "onset_of_direct_absorption_at_10_per_μm_eV": 3.25, "direct_absorption_at_589_nm_per_μm": 0, "efficiency_of_an_ideal_solar_cell_0.5_μm_thick_by_direct_absorption_percent": 5.7}, "structure": {"cell": {"a": 14.427, "b": 8.514, "c": 8.526, "beta": 124.41}, "sites": [["Mg", "4a", 0, 0.2475, 0], ["Mn", "4a", 0.1426, 0.2547, 0.8612], ["Ti", "4a", 0.3545, 0.2483, 0.6469], ["P", "4a", 0.0993, 0.399, 0.4526], ["P", "4a", 0.2462, 0.041, 0.2594], ["P", "4a", 0.3966, 0.3978, 0.0476], ["O", "4a", 0.0139, 0.3251, 0.2549], ["O", "4a", 0.083, 0.3487, 0.6028], ["O", "4a", 0.0831, 0.4201, 0.9356], ["O", "4a", 0.1525, 0.143, 0.1051], ["O", "4a", 0.1978, 0.0645, 0.8388], ["O", "4a", 0.2153, 0.3488, 0.4998], ["O", "4a", 0.2845, 0.3553, 0.0116], ["O", "4a", 0.3045, 0.0621, 0.6891], ["O", "4a", 0.3417, 0.1462, 0.4166], ["O", "4a", 0.4033, 0.3423, 0.8817], ["O", "4a", 0.4152, 0.4222, 0.5582], ["O", "4a", 0.4857, 0.3259, 0.2422]], "relaxed_in": "r²SCAN+U (U = 1.7 eV on Mn and 1.4 eV on Ti)", "starting_structure": "a calculated one from the Materials Project"}, "ground_state": {"method": "r²SCAN+U", "program": "dft", "energy_above_hull_meV_per_atom": 24, "magnetic_order": "ferromagnetic"}, "notes_on_the_results": {"notes": ["Every transition is moved up by 1.64 eV, which makes the least direct gap 2.79 eV, as in HSE06. That is also its band gap.", "The transition across r²SCAN+U's least direct gap, at the zone-boundary point k = (1, 0, 0), is forbidden or nearly so: its Kane energy 2|p|²/m is under 0.01 eV. No transition at that point up to 3.0 eV higher has a mean Kane energy of 1 eV.", "Some polarisation reaches 1 per μm at 2.84 eV, and at 3.18 eV all of them do, a spread of 0.34 eV.", "Up to 10 eV, the mean ε₂, smoothed, has 5 peaks, of which the lowest in energy and the most prominent are 1.3 at 3.3 eV, 2.6 at 5.7 eV, 2.0 at 7.0 eV and 1.7 at 8.9 eV.", "Sunlight (AM1.5G) offers 3.2 mA/cm² above the band gap of 2.79 eV, of which a film 500 nm thick on a mirror, with no reflection at its front, absorbs 2.5. With only the radiative loss of a perfect absorber with that gap, a film's efficiency would be 5.7%. That is as uncertain as the absorption near the edge.", "The shift exceeds the gap that it corrects, so the strength of the absorption near the edge is uncertain. Where that absorption is strong, the index is uncertain too, even at long wavelengths. In a magnet one shift for all transitions is crude, and those within an ion's own shell, which colour many such crystals, are missing.", "The remaining notes are on the crystal's structure and ground state.", "The crystal's relaxation began in space group R3c with 36 atoms in the primitive cell, and didn't keep that symmetry."]}, "run_times": {"this_property": ["HSE06 single point (36 atoms, 16 k-points, spin-polarised): 6.8 min on 16 vCPUs (AMD EPYC).", "r²SCAN+U single point with independent-particle optics, 2 runs (36 atoms, 128 k-points, spin-polarised): 1.9 min (1 k-point for the optics, 65 empty bands) and 43 min (118 empty bands) on 16 vCPUs.", "Together these used 14 vCPU-hours."]}}